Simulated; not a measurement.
{"formula": "Sc2Hf3NbN6", "space_group": "C2/m", "property": "orbital make-up of the electronic states", "method": {"name": "r²SCAN, with Löwdin's projections of the states", "program": "our DFT code", "known_error": "In our tests on 61 crystals, our DFT code and VASP agreed within 0.05 eV on a centre and 1 point on a share nine times in ten, but another choice of orbitals often changes a share by 10 to 60% of itself, and typically moves a centre by 0.1 eV, or by 0.3 for an early metal's d and 0.7 for a metal's p."}, "notes": ["Our DFT code projects the states on free atoms' orbitals, made orthogonal by Löwdin's method, and our own script averages over energy, so counts and shares are approximate.", "A shell's centre is the mean energy of the middle 80% of its filled states, over all its element's atoms, and its marks are the means around their 10% and 90% points. Its count includes its share of the bonds, so a formally empty shell has one too.", "What a shell has below the lowest energy that is counted, as in the 2s bands of N, O and F, is left out, so its count can be short.", "Energies are from the Fermi level, and states are counted down to −12 eV. A shell may have gaps between its marks, so its centre is a mean and needn't be a level. Weight in a distant band can pull a mark far out, and the centre too.", "Densities of states are of both spins, and are converged to about 5%, except beside narrow peaks and in dips. Those at the Fermi level are averaged over about 0.1 eV, so beside a steep edge they take in its tail.", "The rest of the states lies in shells that aren't named, such as most elements' outer s, or in no orbital, as between the atoms. Most metals' empty p shells aren't projected on, so their neighbours' counts and shares take in part of that weight.", "The d shell of Sc is wide enough to take in part of the neighbours' states, so its weight in the filled states and at the Fermi level can be too high.", "These states are calculated without spin–orbit coupling, which would split Hf 5d."], "structure": {"cell": {"a": 5.511, "b": 9.563, "c": 5.486, "beta": 109.64}, "sites": [["Sc", "4g", 0, 0.1664, 0], ["Hf", "2c", 0, 0, 0.5], ["Hf", "4h", 0, 0.333, 0.5], ["Nb", "2b", 0, 0.5, 0], ["N", "4i", 0.2465, 0, 0.2593], ["N", "8j", 0.2459, 0.1696, 0.7465]], "relaxed_in": "r²SCAN", "starting_structure": "a calculated one from the Alexandria database"}, "values": {"filled_shells": {"Sc 3d": {"electrons_per_atom": 1.6, "centre_eV": -4.29, "lower_mark_eV": -6.7, "upper_mark_eV": -0.7}, "Hf 5d": {"electrons_per_atom": 2.3, "centre_eV": -4.92, "lower_mark_eV": -7.1, "upper_mark_eV": -0.9}, "Nb 4d": {"electrons_per_atom": 3.7, "centre_eV": -3.28, "lower_mark_eV": -6.6, "upper_mark_eV": -0.2}, "N 2p": {"electrons_per_atom": 4.2, "centre_eV": -5.27, "lower_mark_eV": -6.9, "upper_mark_eV": -3.6}}, "states_at_the_fermi_level_per_eV_per_atom": 0.24, "mean_states_per_eV_per_atom_in_ranges_from_the_fermi_level": {"−1.5 to 0 eV": 0.22, "−0.3 to 0 eV": 0.28, "0 to 0.3 eV": 0.22, "0 to 1.5 eV": 0.3}, "shares_at_the_fermi_level_percent": {"Nb 4d": 46, "Hf 5d": 19, "N 2p": 18, "Sc 3d": 13, "the rest": 3}, "states_at_the_fermi_level_per_eV_per_atom_of_its_element": {"Sc 3d": 0.19, "Hf 5d": 0.18, "Nb 4d": 1.35, "N 2p": 0.088}}, "ground_state": {"method": "r²SCAN", "program": "our DFT code", "energy_above_hull_meV_per_atom": 36, "magnetic_order": "none"}, "notes_on_the_results": {"notes": ["Within 1.5 eV of the Fermi level the density of states, per eV and atom and averaged over about 0.1 eV, is highest (0.44) at +1.30 eV. Within 1.5 eV of the Fermi level it is lowest (0.12) at the lower end of that range."]}, "run_times": {"this_property": ["Our DFT code, r²SCAN single point with density of states (12 atoms, 448 k-points, 2,925-point k-mesh for the density of states): 52 s on 16 vCPUs (AMD EPYC)."]}}